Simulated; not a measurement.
{"formula": "La2NiO4", "space_group": "I4/mmm", "property": "vacancy", "of": {"defect": "La vacancy", "charge": 0}, "method": {"name": "r²SCAN+U (U = 2.4 eV on Ni) supercell, relaxed in a fixed cell", "program": "dft"}, "notes": ["Those differ slightly, which adds to the error of any difference between the runs, and can by itself fail a check.", "Only the neutral defect was calculated, though in a crystal with a gap a charged one may cost less.", "The remaining notes are on the crystal's structure and ground state.", "A measured crystal that otherwise matches it is reported with a distortion to a lower symmetry, which the calculated one lacks.", "A real form can lie above another if it is made at high pressure or temperature. DFT can also misrank two forms, as r²SCAN puts rutile above anatase, and hcp Co above bcc.", "In our tests on oxides of divalent Mn or Ni, the gap in r²SCAN with a U was mostly too narrow, by up to 1.8 eV.", "r²SCAN+U can choose the wrong magnetic order, or give one to a crystal that really has none."], "caution": "The crystal's structure or ground state is in some doubt; see the notes after the results.", "values": {"formation_energy_with_its_atom_put_in_its_element_eV": null, "element_as": null, "change_of_net_moment_muB": null}, "structure": {"cell": {"a": 3.887, "c": 12.508}, "sites": [["La", "4e", 0, 0, 0.3637], ["Ni", "2a", 0, 0, 0], ["O", "4c", 0, 0.5, 0], ["O", "4e", 0, 0, 0.1775]], "relaxed_in": "r²SCAN+U (U = 2.4 eV on Ni)", "starting_structure": "a calculated one from the Materials Project"}, "ground_state": {"method": "r²SCAN+U", "program": "dft", "energy_above_hull_meV_per_atom": 16, "magnetic_order": "antiferromagnetic"}, "notes_on_the_results": {"notes": ["Its energy isn't settled. The crystal itself has a lower form, into which the defect lets it relax. With the atom put back, the supercell of 84 atoms relaxes to 4 meV per atom under the crystal, or 0.34 eV in all. There O has moved furthest, by 0.24 Å, and to within 0.1 Å the space group is Cmce. In a supercell of 84 atoms that repeats every 11.0 Å, the calculation gave 8.94 eV for the vacancy, against double hcp La (space group P6_3/mmc). The vacancy is set against the supercell relaxed without it, which lies 0.34 eV under the undistorted crystal. The cell's net moment changed by 3.00 μB. A lone vacancy's energy in this crystal may be very different, so nothing here counts as a value. A learned potential (PET-OMat) finds the crystal itself ready to distort, as DFT does, so DFT started from the undistorted crystal. There was no general search for other minima, and one may be lower. Two further starting structures for DFT had a new bond between two of the vacancy's anions. One of those gave the lowest form, though those anions moved apart again. Its lead over the other forms may include the crystal's own gain.", "The remaining notes are on the crystal's structure and ground state.", "Another structure of this formula, a measured one (COD 1006044) in space group Cmce, lies 6 meV per atom below the crystal."]}, "run_times": {"this_property": ["The learned potential PET-OMat, relaxations of a supercell with a vacancy (83 atoms, 1 defect position): 53 s on 16 vCPUs (Intel Xeon).", "r²SCAN+U relaxation in a fixed cell, 9 runs (8 k-points, spin-polarised): from 1.9 min (84 atoms, 5 steps) to 8.7 min (83 atoms, 10 steps) on 16 vCPUs (AMD EPYC), summing to 61 min.", "r²SCAN+U single point, 2 runs (14 atoms, spin-polarised): 7 s (48 k-points) and 9 s (96 k-points) on 4 vCPUs (AMD EPYC).", "r²SCAN+U single point, 3 runs (16 k-points, spin-polarised): from 92 s (84 atoms) to 2.0 min (83 atoms) on 16 vCPUs (AMD EPYC), summing to 5.4 min.", "r²SCAN+U relaxation in a fixed cell (83 atoms, 8 k-points, spin-polarised, 15 steps): 33 min on 16 vCPUs (AMD EPYC).", "Together these used 27 vCPU-hours.", "Its runs, timed or not, include those on the perfect crystal, but not any shared ones behind its element's energy."]}}